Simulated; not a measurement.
{"formula": "Mg2ZrCu9", "space_group": "R-3m", "property": "relaxed structure and formation energy", "method": {"name": "r²SCAN", "program": "dft", "known_error": "On alloys and other crystals with few anions or none in our tests, it missed measured formation enthalpies by 0.05 eV per atom and volumes by 1.5% on average. Its competing phases and elements may have used any of our builds. Put on one zero, their energies agreed within 0.13 meV per atom in nine of ten, but about one magnetic run in fifty ended in another state."}, "notes": ["A learned potential took the relaxation's first steps, and DFT finished it. No distortion of lower symmetry was looked for, except any that an order of spins or orbitals brings, so the crystal may be unstable against one.", "The hull is built from a list of measured and predicted phases of these elements, in the same method. Most of those were relaxed by a learned potential and then loosely by DFT, which in a few left the potential's cell as it was.", "In our tests the cohesive energies of 22 transition metals missed by 0.4 eV per atom on average, and a compound carries its elements' errors in proportion.", "The states at the Fermi level are averaged over about 0.1 eV.", "A label such as Cu1 counts that element's sites, in the structure's order.", "The formation energy is relative to hcp Mg, ω-Zr (lower in r²SCAN than its usual form) and fcc Cu.", "Our list of phases has no other structure of this formula, so none was compared."], "values": {"formation_energy_eV_per_atom": -0.105, "energy_above_hull_meV_per_atom": 27, "cohesive_energy_eV_per_atom": 3.78, "band_gap_eV": 0.0, "states_at_fermi_level_per_eV_per_atom": 0.53, "unenhanced_sommerfeld_coefficient_mJ_per_K2_per_mol_of_atoms": 1.25, "density_g_per_cm3": 7.16, "volume_Å3_per_atom": 13.75, "magnetic_order": "none", "dimensions_of_bonding": 3, "is_polar": false, "nearest_neighbours_Å": {"Cu–Cu": 2.43, "Mg–Cu": 2.82, "Zr–Cu": 2.82}, "neighbours": {"Mg": "12 Cu (6 at 2.82, 3 at 2.88 and 3 at 2.91 Å), 3 Mg at 3.04 Å and 1 Zr at 3.43 Å", "Zr": "18 Cu (6 at 2.82 and 12 at 3.16 Å) and 2 Mg at 3.43 Å", "Cu1": "6 Cu at 2.44 Å and 6 Mg at 2.88 Å [icosahedron]", "Cu2": "9 Cu (3 at 2.45, 3 at 2.46 and 3 at 2.82 Å) and 3 Zr at 2.82 Å", "Cu3": "7 Cu at 2.43 to 2.46 Å, 3 Mg (2 at 2.82 and 1 at 2.91 Å) and 2 Zr at 3.16 Å [icosahedron]"}, "lowest_mixture_of_other_formulas": [{"formula": "MgCu2", "space_group": "Fd-3m", "share_of_atoms": 0.5, "formation_energy_eV_per_atom": -0.126, "structure_is_from": "the Materials Project"}, {"formula": "Zr14Cu51", "space_group": "P-6", "share_of_atoms": 0.387, "formation_energy_eV_per_atom": -0.176, "structure_is_from": "the Materials Project"}, {"formula": "Cu", "share_of_atoms": 0.113}], "energy_above_that_mixture_meV_per_atom": 27}, "structure": {"cell": {"a": 4.882, "c": 23.973}, "sites": [["Mg", "6c", 0, 0, 0.1431], ["Zr", "3a", 0, 0, 0], ["Cu", "3b", 0, 0, 0.5], ["Cu", "6c", 0, 0, 0.3332], ["Cu", "18h", 0.1656, 0.8344, 0.2496]], "relaxed_in": "r²SCAN", "before_relaxation": {"source": "a calculated one from the Alexandria database", "space_group": "R-3m", "cell": {"a": 4.954, "c": 24.098}, "sites": [["Mg", "6c", 0, 0, 0.1426], ["Zr", "3a", 0, 0, 0], ["Cu", "3b", 0, 0, 0.5], ["Cu", "6c", 0, 0, 0.3333], ["Cu", "18h", 0.1654, 0.8346, 0.2494]]}}, "notes_on_the_results": {"notes": ["No lower state came from starting with parallel or opposed spins."]}, "run_times": {"relaxation_and_ground_state": ["The learned potential PET-MAD, first guess at the structure, which DFT may not use (12 atoms): 15 s on 4 vCPUs (AMD EPYC).", "r²SCAN single point, 7 runs (12 atoms): from 12 s (196 k-points, light settings) to 22 s (500 k-points) on 4 vCPUs, summing to 2.0 min.", "r²SCAN single point, 3 runs (24 atoms, spin-polarised, light settings): from 11 s (98 k-points) to 26 s (128 k-points) on 16 vCPUs (AMD EPYC), summing to 60 s.", "r²SCAN relaxation, 2 runs (12 atoms): 8 s (256 k-points, 5 steps) and 9 s (500 k-points, 4 steps) on 16 vCPUs (AMD EPYC).", "r²SCAN single point with band energies (12 atoms, 256 k-points, bands at 154 k-points): 10 s on 16 vCPUs (AMD EPYC).", "Together these used 32 vCPU-minutes."]}}